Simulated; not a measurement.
{"formula": "RuPSe", "space_group": "P2_1/c", "property": "phonon spectrum", "method": {"name": "harmonic phonons by finite displacements in r²SCAN", "program": "The DFT code for the forces and phonopy 4.13 for the interpolation, with our own scripts for the force constants and sums", "known_error": "In our tests of r²SCAN on insulators without moments, the highest optical frequency at Γ, without any longitudinal shift, was typically 1.3% from the measured one (91 crystals) and the entropy at 298 K 1.2% (62), with nine in ten within about 6 and 4%, but one soft polar mode was 30% too low."}, "notes": ["The force constants are from frozen waves at 8 distinct wavevectors, on a superlattice that is at least 11 Å across.", "The LO–TO splitting is from Born charges and ε∞ found by perturbation theory with r²SCAN.", "The optical frequencies at Γ are without the shift of the longitudinal modes.", "The sums over the modes are given whether or not the crystal survives to each temperature, and leave out anharmonicity and thermal expansion.", "An instability between the calculated wavevectors could be missed, as could a weak one to a uniform strain.", "The Debye temperature is that of a Debye spectrum with the same mean frequency, and can lie far from the usual one, which rests on the sound waves.", "The dispersion's lines are in the reciprocal axes of the conventional cell, and run from Γ up to the wave that doubles the primitive cell. A point with * is interpolated, which is least sure for the lowest branches, and can make a real mode imaginary. At ζ = 0 the longitudinal modes have their shift for that direction.", "Wavevectors q are in the reciprocal axes of the conventional cell."], "caution": "The crystal's structure or ground state is in some doubt; see the notes after the results.", "values": {"has_imaginary_modes": false, "highest_frequency_cm-1": 413, "optical_frequencies_at_gamma_cm-1": [138, 142, 162, 165, 165, 174, 211, 211, 215, 218, 229, 238, 240, 240, 241, 246, 254, 283, 283, 298, 307, 308, 309, 315, 332, 342, 346, 346, 349, 349, 362, 368, 382], "highest_longitudinal_frequency_at_gamma_cm-1": 411, "frequencies_at_zone_boundary_cm-1": {"q = (1/2, 0, 0)": [91, 98, 109, 111, 165, 171, 176, 184, 191, 194, 196, 199, 200, 208, 227, 227, 235, 239, 242, 261, 275, 282, 292, 303, 314, 320, 321, 336, 342, 349, 353, 354, 356, 378, 385, 408], "q = (0, 0, 1/2)": [96, 96, 106, 106, 172, 172, 176, 176, 189, 189, 193, 193, 216, 216, 231, 231, 240, 240, 248, 248, 281, 281, 302, 302, 312, 312, 332, 332, 340, 340, 347, 347, 370, 370, 397, 397], "q = (0, 1/2, 0)": [97, 97, 110, 110, 160, 160, 173, 173, 182, 182, 200, 200, 215, 215, 230, 230, 240, 240, 250, 250, 282, 282, 301, 301, 325, 325, 329, 329, 344, 344, 348, 348, 365, 365, 384, 384], "q = (1/2, 0, 1/2)": [127, 127, 132, 132, 155, 155, 174, 174, 187, 187, 203, 203, 211, 211, 218, 218, 243, 243, 254, 254, 281, 281, 283, 283, 312, 312, 338, 338, 346, 346, 362, 362, 370, 370, 376, 376], "q = (1/2, 1/2, 1/2)": [131, 131, 146, 146, 169, 169, 172, 172, 180, 180, 202, 202, 211, 211, 223, 223, 228, 228, 259, 259, 281, 281, 283, 283, 333, 333, 334, 334, 351, 351, 355, 355, 365, 365, 381, 381], "q = (0, 1/2, 1/2)": [134, 134, 138, 138, 156, 156, 170, 170, 186, 186, 190, 190, 214, 214, 224, 224, 237, 237, 246, 246, 282, 282, 303, 303, 326, 326, 336, 336, 345, 345, 353, 353, 361, 361, 402, 402], "q = (1/2, 1/2, 0)": [134, 134, 150, 150, 155, 155, 165, 165, 182, 182, 193, 193, 211, 211, 225, 225, 229, 229, 247, 247, 279, 279, 296, 296, 329, 329, 335, 335, 342, 342, 356, 356, 366, 366, 394, 394]}, "dispersion_cm-1": {"(ζ, 0, 0)": {"ζ = 0": [0, 0, 0, 138, 142, 162, 165, 165, 174, 211, 211, 217, 218, 229, 238, 240, 241, 246, 248, 254, 283, 283, 303, 307, 308, 309, 320, 332, 342, 346, 346, 349, 350, 362, 382, 408], "ζ = 1/4*": [52, 54, 98, 136, 140, 157, 169, 174, 180, 201, 208, 209, 215, 223, 231, 234, 240, 243, 243, 255, 278, 282, 301, 303, 313, 314, 320, 335, 344, 348, 349, 351, 353, 371, 384, 407], "ζ = 1/2": [91, 98, 109, 111, 165, 171, 176, 184, 191, 194, 196, 199, 200, 208, 227, 227, 235, 239, 242, 261, 275, 282, 292, 303, 314, 320, 321, 336, 342, 349, 353, 354, 356, 378, 385, 408]}, "(0, ζ, 0)": {"ζ = 0": [0, 0, 0, 138, 142, 162, 165, 165, 175, 211, 211, 215, 218, 229, 238, 240, 240, 246, 251, 254, 283, 283, 298, 308, 309, 310, 315, 332, 346, 346, 349, 349, 359, 368, 380, 382], "ζ = 1/4*": [48, 60, 97, 138, 145, 154, 157, 172, 172, 202, 208, 214, 215, 223, 232, 235, 239, 244, 249, 253, 282, 284, 301, 304, 316, 320, 321, 336, 338, 344, 348, 353, 363, 367, 381, 384], "ζ = 1/2": [97, 97, 110, 110, 160, 160, 173, 173, 182, 182, 200, 200, 215, 215, 230, 230, 240, 240, 250, 250, 282, 282, 301, 301, 325, 325, 329, 329, 344, 344, 348, 348, 365, 365, 384, 384]}, "(0, 0, ζ)": {"ζ = 0": [0, 0, 0, 138, 142, 162, 165, 165, 174, 211, 211, 215, 218, 229, 238, 240, 241, 246, 251, 254, 283, 283, 298, 307, 308, 309, 332, 334, 342, 346, 346, 349, 349, 362, 382, 397], "ζ = 1/4*": [53, 56, 100, 128, 140, 165, 168, 170, 179, 202, 205, 213, 222, 228, 228, 233, 240, 242, 247, 255, 281, 282, 299, 308, 309, 312, 332, 335, 340, 343, 344, 350, 359, 370, 386, 400], "ζ = 1/2": [96, 96, 106, 106, 172, 172, 176, 176, 189, 189, 193, 193, 216, 216, 231, 231, 240, 240, 248, 248, 281, 281, 302, 302, 312, 312, 332, 332, 340, 340, 347, 347, 370, 370, 397, 397]}}, "density_of_states": {"bin_width_cm-1": 25, "percent_of_modes": [0, 0, 1, 2, 3, 6, 9, 10, 9, 13, 3, 9, 6, 14, 10, 5, 1]}, "mean_frequency_cm-1": 253, "mean_frequency_by_element_cm-1": {"Ru": 220, "P": 325, "Se": 215}, "debye_temperature_of_the_mean_frequency_K": 486, "widest_gap_cm-1": 13, "branch_groups": [{"branches": 20, "range_cm-1": [0, 262], "kinetic_energy_percent": {"Ru": 48, "Se": 44}}, {"branches": 16, "range_cm-1": [275, 413], "kinetic_energy_percent": {"P": 65, "Se": 20, "Ru": 15}}], "zero_point_energy_meV_per_atom": 47.1, "vibrational_free_energy_meV_per_atom": {"50 K": 47, "100 K": 46, "200 K": 35, "298 K": 16, "600 K": -85, "1000 K": -276}, "vibrational_entropy_J_per_K_mol_atoms": {"50 K": 0.8, "100 K": 4.9, "200 K": 15.0, "298 K": 23.2, "600 K": 39.4, "1000 K": 51.9}, "isochoric_heat_capacity_J_per_K_mol_atoms": {"50 K": 2.5, "100 K": 10.0, "200 K": 18.8, "298 K": 21.8, "600 K": 24.1, "1000 K": 24.6}, "isochoric_specific_heat_at_298_K_J_per_g_K": 0.311, "mean_on_site_force_constant_N_per_m": {"Ru": 316, "P": 201, "Se": 236}, "rms_displacement_along_one_axis_at_298_K_Å": {"Ru": 0.05, "P": 0.061, "Se": 0.056}, "rms_displacement_along_one_axis_at_0_K_Å": {"Ru": 0.029, "P": 0.043, "Se": 0.033}, "rms_displacement_by_axis_at_298_K_Å": {"Ru": {"a": 0.05, "b": 0.049, "c": 0.049}, "P": {"a": 0.062, "b": 0.059, "c": 0.062}, "Se": {"a": 0.057, "b": 0.055, "c": 0.055}}}, "structure": {"cell": {"a": 5.937, "b": 5.948, "c": 6.016, "beta": 112.01}, "sites": [["Ru", "4e", 0.2355, 0.0098, 0.2102], ["P", "4e", 0.3553, 0.1282, 0.6203], ["Se", "4e", 0.1657, 0.6234, 0.308]], "relaxed_in": "r²SCAN", "starting_structure": "a calculated one from the Materials Project"}, "ground_state": {"method": "r²SCAN", "program": "dft", "energy_above_hull_meV_per_atom": 157, "magnetic_order": "none"}, "notes_on_the_results": {"notes": ["The zone's boundary is listed only where a wave doubles the cell. The softest mode there has 48% of its kinetic energy on Se and 43% on Ru, and moves the atoms mostly along c. Se moves furthest.", "The remaining notes are on the crystal's structure and ground state.", "The crystal lies 157 meV per atom above another structure of this formula, one from our own calculations in space group P2_1/c too but with its atoms arranged differently.", "In r²SCAN, a gap as narrow as this crystal's is often half the real one, or less."]}, "run_times": {"this_property": ["r²SCAN single point, 82 runs: from 13 s (12 atoms, 288 k-points) to 85 s (24 atoms, 144 k-points) on 16 vCPUs (AMD EPYC), summing to 70 min.", "r²SCAN DFPT permittivity and Born charges with their ground state (12 atoms, 120 k-points, further k-points of its own for the field's response): 99 s on 16 vCPUs (AMD EPYC).", "phonopy, phonon spectrum and thermal properties from given force constants (12 atoms): 4 s on 4 vCPUs (AMD EPYC).", "phonopy, phonon density of states from given force constants (12 atoms): 3 s on 4 vCPUs (AMD EPYC).", "phonopy, phonon dispersion from given force constants (12 atoms): 2 s on 4 vCPUs (AMD EPYC).", "Together these used 19 vCPU-hours."]}}